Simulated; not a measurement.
{"formula": "Bi3NbO7", "space_group": "C222_1", "property": "Raman spectrum", "method": {"name": "harmonic modes at Γ, from force constants, Born charges and Raman tensors by perturbation theory in r²SCAN, with Placzek's formula for a powder's areas at 532 nm and 300 K, off resonance", "program": "The DFT code, with our own scripts for the modes, their symmetries and their areas", "known_error": "In our tests on 40 insulators, half of 110 measured Raman lines were met within 1.4%, and nine in ten within 7%; none of those crystals had an imaginary mode at Γ."}, "notes": ["Strongest means of largest area. Widths aren't calculated, and a narrow line may stand taller.", "A mode whose frequency is imaginary or zero has no Raman strength.", "Only a few kinds of bond are examined in naming a mode's motion, so it may also stretch others.", "A negative frequency is an imaginary one.", "Wavevectors q are in the reciprocal axes of the conventional cell. After ≡ comes the shortest equivalent one.", "The vibrations are calculated without spin–orbit coupling, which can shift them with such heavy atoms.", "The remaining notes are on the crystal's structure and ground state.", "With spin–orbit coupling a gap in r²SCAN is usually too narrow, so it needn't be nearer the real one than the gap without."], "caution": "Some of these results are doubtful; see the notes after them.", "values": {"lines_allowed_by_symmetry": 63, "strongest_line_cm-1": null, "strongest_line_percent_of_area": null, "strongest_line_efficiency_1e-9_per_cm_per_sr": null, "total_efficiency_1e-9_per_cm_per_sr": null, "lines": [{"frequency_cm-1": -148, "symmetry": "B1", "area_percent_of_strongest": null, "kinetic_energy_and_motion": "O 81%, Bi 18%"}, {"frequency_cm-1": -80, "symmetry": "B1", "area_percent_of_strongest": null, "kinetic_energy_and_motion": "O 50%, Bi 46%"}, {"frequency_cm-1": -55, "symmetry": "B2", "area_percent_of_strongest": null, "kinetic_energy_and_motion": "O 79%, Bi 20%"}, {"frequency_cm-1": -42, "symmetry": "B1", "area_percent_of_strongest": null, "kinetic_energy_and_motion": "Nb 79%"}, {"frequency_cm-1": 55, "symmetry": "B3", "area_percent_of_strongest": null, "kinetic_energy_and_motion": "Bi 83%"}, {"frequency_cm-1": 56, "symmetry": "B1", "area_percent_of_strongest": null, "kinetic_energy_and_motion": "Bi 89%"}, {"frequency_cm-1": 61, "symmetry": "B2", "area_percent_of_strongest": null, "kinetic_energy_and_motion": "Bi 63%, Nb 19%, O 17%"}, {"frequency_cm-1": 66, "symmetry": "A", "area_percent_of_strongest": null, "kinetic_energy_and_motion": "Bi 97%"}, {"frequency_cm-1": 72, "symmetry": "B1", "area_percent_of_strongest": null, "kinetic_energy_and_motion": "Bi 90%"}, {"frequency_cm-1": 74, "symmetry": "B3", "area_percent_of_strongest": null, "kinetic_energy_and_motion": "Bi 93%"}, {"frequency_cm-1": 84, "symmetry": "A", "area_percent_of_strongest": null, "kinetic_energy_and_motion": "Bi 87%"}, {"frequency_cm-1": 84, "symmetry": "B1", "area_percent_of_strongest": null, "kinetic_energy_and_motion": "Bi 54%, O 45%"}, {"frequency_cm-1": 95, "symmetry": "A", "area_percent_of_strongest": null, "kinetic_energy_and_motion": "Bi 92%"}, {"frequency_cm-1": 101, "symmetry": "B1", "area_percent_of_strongest": null, "kinetic_energy_and_motion": "Bi 75%, O 25%"}, {"frequency_cm-1": 114, "symmetry": "B2", "area_percent_of_strongest": null, "kinetic_energy_and_motion": "Bi 85%, O 15%"}, {"frequency_cm-1": 118, "symmetry": "B3", "area_percent_of_strongest": null, "kinetic_energy_and_motion": "Bi 67%, O 27%"}, {"frequency_cm-1": 119, "symmetry": "B2", "area_percent_of_strongest": null, "kinetic_energy_and_motion": "O 58%, Bi 40%"}, {"frequency_cm-1": 125, "symmetry": "B1", "area_percent_of_strongest": null, "kinetic_energy_and_motion": "O 69%, Bi 25%"}, {"frequency_cm-1": 130, "symmetry": "A", "area_percent_of_strongest": null, "kinetic_energy_and_motion": "Bi 88%"}, {"frequency_cm-1": 134, "symmetry": "B2", "area_percent_of_strongest": null, "kinetic_energy_and_motion": "Bi 78%, O 21%"}, {"frequency_cm-1": 153, "symmetry": "B2", "area_percent_of_strongest": null, "kinetic_energy_and_motion": "Bi 56%, O 43%"}, {"frequency_cm-1": 156, "symmetry": "B3", "area_percent_of_strongest": null, "kinetic_energy_and_motion": "O 45%, Bi 35%, Nb 20%"}, {"frequency_cm-1": 163, "symmetry": "A", "area_percent_of_strongest": null, "kinetic_energy_and_motion": "O 64%, Nb 18%, Bi 18%"}, {"frequency_cm-1": 176, "symmetry": "B3", "area_percent_of_strongest": null, "kinetic_energy_and_motion": "O 76%, Bi 24%"}, {"frequency_cm-1": 184, "symmetry": "B1", "area_percent_of_strongest": null, "kinetic_energy_and_motion": "O 88%"}, {"frequency_cm-1": 185, "symmetry": "B2", "area_percent_of_strongest": null, "kinetic_energy_and_motion": "Bi 54%, O 45%"}, {"frequency_cm-1": 187, "symmetry": "A", "area_percent_of_strongest": null, "kinetic_energy_and_motion": "O 79%"}, {"frequency_cm-1": 196, "symmetry": "B3", "area_percent_of_strongest": null, "kinetic_energy_and_motion": "O 94%"}, {"frequency_cm-1": 196, "symmetry": "B1", "area_percent_of_strongest": null, "kinetic_energy_and_motion": "Nb 63%, O 32%"}, {"frequency_cm-1": 210, "symmetry": "A", "area_percent_of_strongest": null, "kinetic_energy_and_motion": "O 91%"}, {"frequency_cm-1": 218, "symmetry": "B1", "area_percent_of_strongest": null, "kinetic_energy_and_motion": "O 89%"}, {"frequency_cm-1": 232, "symmetry": "B2", "area_percent_of_strongest": null, "kinetic_energy_and_motion": "O 75%"}, {"frequency_cm-1": 235, "symmetry": "B1", "area_percent_of_strongest": null, "kinetic_energy_and_motion": "O 97%"}, {"frequency_cm-1": 257, "symmetry": "A", "area_percent_of_strongest": null, "kinetic_energy_and_motion": "O 98%"}, {"frequency_cm-1": 264, "symmetry": "B2", "area_percent_of_strongest": null, "kinetic_energy_and_motion": "Nb 57%, O 35%"}, {"frequency_cm-1": 265, "symmetry": "B3", "area_percent_of_strongest": null, "kinetic_energy_and_motion": "O 96%"}, {"frequency_cm-1": 289, "symmetry": "B3", "area_percent_of_strongest": null, "kinetic_energy_and_motion": "O 80%, Nb 17%"}, {"frequency_cm-1": 301, "symmetry": "A", "area_percent_of_strongest": null, "kinetic_energy_and_motion": "O 53%, Nb 45%"}, {"frequency_cm-1": 301, "symmetry": "B3", "area_percent_of_strongest": null, "kinetic_energy_and_motion": "O 88%"}, {"frequency_cm-1": 314, "symmetry": "B3", "area_percent_of_strongest": null, "kinetic_energy_and_motion": "O 98%"}, {"frequency_cm-1": 325, "symmetry": "B2", "area_percent_of_strongest": null, "kinetic_energy_and_motion": "O 96%"}, {"frequency_cm-1": 334, "symmetry": "B2", "area_percent_of_strongest": null, "kinetic_energy_and_motion": "O 88%"}, {"frequency_cm-1": 342, "symmetry": "B1", "area_percent_of_strongest": null, "kinetic_energy_and_motion": "O 90%"}, {"frequency_cm-1": 347, "symmetry": "B3", "area_percent_of_strongest": null, "kinetic_energy_and_motion": "O 70%, Nb 24%"}, {"frequency_cm-1": 359, "symmetry": "A", "area_percent_of_strongest": null, "kinetic_energy_and_motion": "O 98%"}, {"frequency_cm-1": 361, "symmetry": "B2", "area_percent_of_strongest": null, "kinetic_energy_and_motion": "Nb 53%, O 44%"}, {"frequency_cm-1": 370, "symmetry": "B1", "area_percent_of_strongest": null, "kinetic_energy_and_motion": "O 99%"}, {"frequency_cm-1": 379, "symmetry": "A", "area_percent_of_strongest": null, "kinetic_energy_and_motion": "O 99%"}, {"frequency_cm-1": 382, "symmetry": "B2", "area_percent_of_strongest": null, "kinetic_energy_and_motion": "O 91%"}, {"frequency_cm-1": 402, "symmetry": "B1", "area_percent_of_strongest": null, "kinetic_energy_and_motion": "O 100%; stretches Nb–O"}, {"frequency_cm-1": 413, "symmetry": "B3", "area_percent_of_strongest": null, "kinetic_energy_and_motion": "O 99%"}, {"frequency_cm-1": 454, "symmetry": "B1", "area_percent_of_strongest": null, "kinetic_energy_and_motion": "O 95%; stretches Nb–O"}, {"frequency_cm-1": 461, "symmetry": "B3", "area_percent_of_strongest": null, "kinetic_energy_and_motion": "O 99%"}, {"frequency_cm-1": 471, "symmetry": "A", "area_percent_of_strongest": null, "kinetic_energy_and_motion": "O 98%"}, {"frequency_cm-1": 498, "symmetry": "B1", "area_percent_of_strongest": null, "kinetic_energy_and_motion": "O 100%; stretches Nb–O"}, {"frequency_cm-1": 500, "symmetry": "B2", "area_percent_of_strongest": null, "kinetic_energy_and_motion": "O 90%"}, {"frequency_cm-1": 511, "symmetry": "A", "area_percent_of_strongest": null, "kinetic_energy_and_motion": "O 98%; stretches Nb–O"}, {"frequency_cm-1": 538, "symmetry": "B3", "area_percent_of_strongest": null, "kinetic_energy_and_motion": "O 99%; stretches Nb–O"}, {"frequency_cm-1": 560, "symmetry": "B3", "area_percent_of_strongest": null, "kinetic_energy_and_motion": "O 98%; stretches Nb–O"}, {"frequency_cm-1": 583, "symmetry": "B2", "area_percent_of_strongest": null, "kinetic_energy_and_motion": "O 89%; stretches Nb–O"}, {"frequency_cm-1": 647, "symmetry": "B1", "area_percent_of_strongest": null, "kinetic_energy_and_motion": "O 94%; stretches Nb–O"}, {"frequency_cm-1": 731, "symmetry": "A", "area_percent_of_strongest": null, "kinetic_energy_and_motion": "O 99%; stretches Nb–O"}, {"frequency_cm-1": 824, "symmetry": "B3", "area_percent_of_strongest": null, "kinetic_energy_and_motion": "O 100%; stretches Nb–O"}], "optical_modes_by_where_symmetry_allows_them": {"Raman": "14A", "Raman and infrared": "18B1 + 15B2 + 16B3"}, "mean_electronic_permittivity": 6.34}, "structure": {"cell": {"a": 7.881, "b": 10.914, "c": 7.612}, "sites": [["Bi", "4a", 0.049, 0, 0], ["Bi", "8c", 0.2381, 0.2564, 0.7586], ["Nb", "4a", 0.5067, 0, 0], ["O", "4b", 0, 0.1354, 0.25], ["O", "4b", 0, 0.5543, 0.25], ["O", "4b", 0, 0.8622, 0.25], ["O", "8c", 0.1601, 0.3701, 0.0537], ["O", "8c", 0.2039, 0.3849, 0.4616]], "relaxed_in": "r²SCAN", "starting_structure": "a calculated one from the Alexandria database"}, "ground_state": {"method": "r²SCAN", "program": "dft", "energy_above_hull_meV_per_atom": 17, "magnetic_order": "none"}, "notes_on_the_results": {"notes": ["By the unsettled areas, the line of largest area above 50 cm⁻¹, at 95 cm⁻¹ and of symmetry A, has an efficiency of 429 × 10⁻⁹ per cm and steradian, and 10% of the area of all the transverse lines above 50 cm⁻¹. Together, they have 4154 × 10⁻⁹ per cm and steradian.", "The line at 731 cm⁻¹ is 83% as strong as the strongest, so a small error could make them change places.", "No strongest line or area counts as a value, since the structure is unstable as calculated.", "In the vibration at 95 cm⁻¹, with the largest move of an atom taken as 0.1 Å, the first-order changes of length include −0.08 to +0.09 Å for Bi–O (2.23 to 2.67 Å long, and changing most at 2.67).", "For the three strongest lines by the unsettled areas, the sites with at least 15% of the kinetic energy are: Bi2 (85%) in the A line at 95 cm⁻¹; O4 (75%) and O5 (22%) in the A line at 731 cm⁻¹; O2 (56%), O4 (25%) and O5 (16%) in the A line at 379 cm⁻¹. An element's sites are numbered in the structure's order.", "With a least direct gap of only 2.43 eV in r²SCAN, the Raman strengths are rough, and in our test a gap of 1.2 eV gave ZnO the wrong strongest line. They grow fast as a gap narrows, so any error in the gap shows in them, and a laser of 2.33 eV that is near the real gap, or above it, gives other strengths, by resonance.", "An imaginary frequency means that in r²SCAN the crystal would distort along that vibration. Moving the atoms along the vibration at 148i cm⁻¹ would lower the space group to P2_1.", "Polar modes are given at their transverse frequencies, with only the Raman area that is scattered within about 15 cm⁻¹ of those. Their longitudinal and oblique waves scatter at other frequencies, up to 829 cm⁻¹, and are left out of the lines, the total and the shares.", "Its harmonic spectrum, by frozen waves, has a mode of 154i cm⁻¹ at the zone-boundary point q = (1, 0, 0) ≡ (0, 1, 0), so the crystal may distort at 0 K, and all of this is for the undistorted structure.", "The remaining notes are on the crystal's structure and ground state.", "The crystal lies 17 meV per atom above another structure of this formula, one built by analogy with a form of Sm₃NbO₇, in space group P-1.", "Without spin–orbit coupling, a wide gap in r²SCAN of an oxide of Bi is typically within about 10% of the measured edge of absorption."]}, "run_times": {"this_property": ["r²SCAN DFPT Γ-point phonons, permittivity and Born charges with their ground state (22 atoms, 48 k-points, further k-points of its own for the field's response): 1.8 min on 16 vCPUs (AMD EPYC).", "r²SCAN DFPT Raman tensors and χ⁽²⁾ with their ground state (22 atoms, 48 k-points, further k-points of its own for the field's response): 3.6 min on 16 vCPUs (AMD EPYC).", "Together these used 86 vCPU-minutes."]}}